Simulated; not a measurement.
{"formula": "Cu2FeGeSe4", "space_group": "I-42m", "property": "surface energy and band edges", "of": {"face": "(1 1 0)", "terminations": ["FeGeSe2, with Cu2Se2 at 1.98 Å beneath it as cut", "Cu2Se2, with FeGeSe2 at 1.98 Å beneath it as cut"]}, "method": {"name": "r²SCAN on a slab, with HSE06 for the band edges that are marked so", "program": "dft"}, "notes": ["The cut breaks 4.6 Cu–Se (2.40 Å), 2.3 Fe–Se (2.45 Å) and 2.3 Ge–Se (2.42 Å) bonds per nm², for the two new faces together.", "The slab's two sides differ, so its energy and stress are their means, and any pair of numbers is in the order of the terminations.", "The slab is bare and stoichiometric. A learned potential (PET-OMat) chose its cut and starting positions, from which r²SCAN relaxed it, with its middle held.", "The remaining notes are on the crystal's structure and ground state.", "r²SCAN can choose the wrong magnetic order, or give one to a crystal that really has none."], "caution": "Some of these results are doubtful; see the notes after them.", "structure": {"cell": {"a": 5.611, "c": 11.005}, "sites": [["Cu", "4d", 0, 0.5, 0.25], ["Fe", "2a", 0, 0, 0], ["Ge", "2b", 0, 0, 0.5], ["Se", "8i", 0.2519, 0.2519, 0.128]], "relaxed_in": "r²SCAN", "starting_structure": "a calculated one from the Materials Project", "slab": {"atoms": 80, "thickness_A": 19.8, "surface_cell": {"a": 6.78, "b": 13.11, "gamma": 79.0}}}, "values": {"mean_surface_energy_J_per_m2": null, "ionisation_energy_eV": null, "electron_affinity_eV": null}, "ground_state": {"method": "r²SCAN", "program": "dft", "energy_above_hull_meV_per_atom": 13, "magnetic_order": "antiferromagnetic"}, "notes_on_the_results": {"notes": ["Those differ slightly, which adds to the error of any difference between the runs, and can by itself fail a check.", "The slab, or the cell that it's set against, may not have kept the crystal's state of spins and orbitals, since the slab has under a quarter of that cell's gap. So its figures are unreliable, and none is given as a value.", "The remaining notes are on the crystal's structure and ground state.", "Without a U, the gap in r²SCAN of a compound with moments on an open d shell can be several times too narrow."], "on_the_method": {"known_error": "None applies, since it gives no value."}}, "run_times": {"this_property": ["The learned potential PET-OMat, first guess at the structure, which DFT may not use (16 atoms): 15 s on 4 vCPUs (Intel Xeon).", "The learned potential PET-OMat, screening and relaxations of candidate slabs, 5 runs: from 49 s (at most 96 atoms, 1 face) to 6.3 min (at most 96 atoms, 12 faces) on 16 vCPUs, summing to 12 min.", "r²SCAN relaxation in a fixed cell, 10 runs (spin-polarised, cell with vacuum): from 42 s (32 atoms, 8 k-points, 4 steps) to 13 min (80 atoms, 18 k-points, 5 steps) on 16 vCPUs (AMD EPYC), summing to 58 min.", "r²SCAN single point, 23 runs (spin-polarised): from 33 s (32 atoms, 6 k-points, cell with vacuum) to 12 min (48 atoms, 80 k-points, cell with vacuum) on 16 vCPUs (AMD EPYC), summing to 91 min.", "r²SCAN single point, 3 runs (spin-polarised, cell with vacuum): from 11 min (80 atoms, 40 k-points) to 16 min (96 atoms, 36 k-points) on 32 vCPUs, summing to 41 min.", "r²SCAN single point with band energies, 3 runs (spin-polarised): from 16 s (16 atoms, 64 k-points, bands at 1 k-point) to 21 min (96 atoms, 15 k-points, bands at 22 k-points, cell with vacuum) on 16 vCPUs (AMD EPYC), summing to 25 min.", "r²SCAN single point with band energies (16 atoms, 25 k-points, bands at 1 k-point, spin-polarised): 24 s on 4 vCPUs (AMD EPYC).", "r²SCAN single point with band energies (80 atoms, 40 k-points, bands at 17 k-points, spin-polarised, cell with vacuum): 14 min on 32 vCPUs (AMD EPYC).", "HSE06 single point with band energies (16 atoms, 25 k-points, bands at 7 k-points, spin-polarised): 3.1 min on 16 vCPUs (AMD EPYC).", "HSE06 single point (32 atoms, 6 k-points, spin-polarised, cell with vacuum): 92 min on 16 vCPUs (AMD EPYC).", "HSE06 single point (48 atoms, 6 k-points, spin-polarised, cell with vacuum): 11 h on 32 vCPUs (AMD EPYC).", "HSE06 single point, with its SCF unconverged (48 atoms, 6 k-points, spin-polarised, cell with vacuum): 11 min on 32 vCPUs (AMD EPYC).", "HSE06 single point (32 atoms, 12 k-points, spin-polarised, cell with vacuum): 6.8 min on 16 vCPUs (AMD EPYC).", "HSE06 single point (64 atoms, 6 k-points, spin-polarised, cell with vacuum): 10 min on 32 vCPUs (Intel Xeon).", "Together these used 469 vCPU-hours.", "These runs were for 5 cuts of its faces together."]}}